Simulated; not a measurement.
{"formula": "IrPdIn2", "space_group": "Fm-3m", "property": "Mössbauer parameters", "of": {"nucleus": "193Ir"}, "method": {"name": "r²SCAN", "program": "dft", "known_error": "In our tests its isomer shifts missed 7 measured ones by 0.12 mm/s on average, of a range of 2.5, but none was in an alloy."}, "notes": ["The parameters are for atoms at rest. They are calculated with harder PAW data than usual. Velocities are for the γ ray of 73 keV.", "The isomer shift is against Ir metal, from the density at the nucleus by a straight line that is fitted to the measured shifts of 7 sites. So few sites make the known error itself unsure, and five of them are complex ions, which we calculated in salts of our own choice.", "The values leave out spin–orbit coupling."], "values": {"sites": {"Ir": {"isomer_shift_mm_per_s": -0.77, "quadrupole_splitting_mm_per_s": 0}}}, "structure": {"cell": {"a": 6.496}, "sites": [["Ir", "4a", 0, 0, 0], ["Pd", "4b", 0.5, 0.5, 0.5], ["In", "8c", 0.25, 0.25, 0.25]], "relaxed_in": "r²SCAN", "starting_structure": "a calculated one from the Alexandria database"}, "ground_state": {"method": "r²SCAN", "program": "dft", "energy_above_hull_meV_per_atom": 59, "magnetic_order": "none"}, "notes_on_the_results": {"notes": ["By Löwdin's projections, Ir's d orbitals hold 8.32 electrons. These counts move charge from anions to cations, so they compare only between sites with like neighbours, and to about 0.03 electron."]}, "run_times": {"this_property": ["r²SCAN single point with electric field gradients, 2 runs (4 atoms, 800 eV cutoff): 45 s (18×18×18 k-mesh) and 70 s (24×24×24 k-mesh) on 4 vCPUs (Intel Xeon).", "r²SCAN single point (4 atoms, 15×15×15 k-mesh): 17 s on 4 vCPUs (Intel Xeon).", "Together these used 8.8 vCPU-minutes."]}}